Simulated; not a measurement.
{"formula": "CdAl2Te4", "space_group": "I-4", "property": "orbital make-up of the electronic states", "method": {"name": "r²SCAN+rVV10, with Löwdin's projections of the states", "program": "our DFT code", "known_error": "In our tests on 61 crystals, our DFT code and VASP agreed within 0.05 eV on a centre and 1 point on a share nine times in ten, but another choice of orbitals often changes a share by 10 to 60% of itself, and typically moves a centre by 0.1 eV, or by 0.3 for an early metal's d and 0.7 for a metal's p."}, "notes": ["Our DFT code projects the states on free atoms' orbitals, made orthogonal by Löwdin's method, and our own script averages over energy, so counts and shares are approximate.", "A shell's centre is the mean energy of the middle 80% of its filled states, over all its element's atoms, and its marks are the means around their 10% and 90% points. Its count includes its share of the bonds, so a formally empty shell has one too.", "In our tests against measurement (in arXiv:1505.05245 and arXiv:2007.11150), r²SCAN put the d states of Zn and Cd 1.6 to 3.2 eV too high.", "Energies are from the valence-band top, and states are counted down to −17 eV. A shell may have gaps between its marks, so its centre is a mean and needn't be a level. Weight in a distant band can pull a mark far out, and the centre too.", "The shares of the highest filled and the lowest empty state are means over any states that are degenerate with them. Those within 0.3 eV can differ, since a flatter band nearby can outweigh that state.", "These states are calculated without spin–orbit coupling, which would split Te 5p.", "The remaining notes are on the crystal's structure and ground state.", "The gap in r²SCAN+rVV10 is typically 20 to 30% too narrow, by our tests.", "With spin–orbit coupling a gap in r²SCAN+rVV10 is usually too narrow, so it needn't be nearer the real one than the gap without."], "caution": "Some of these results are doubtful; see the notes after them.", "values": {"filled_shells": {"Cd 4d": {"electrons_per_atom": 10.0, "centre_eV": -8.19, "lower_mark_eV": -8.3, "upper_mark_eV": -8.1}, "Al 3p": {"electrons_per_atom": 1.8, "centre_eV": null, "lower_mark_eV": null, "upper_mark_eV": -1.2}, "Te 5s": {"electrons_per_atom": 1.7, "centre_eV": -10.66, "lower_mark_eV": -11.4, "upper_mark_eV": -6.5}, "Te 5p": {"electrons_per_atom": 4.5, "centre_eV": -2.01, "lower_mark_eV": -4.6, "upper_mark_eV": -0.4}}, "shares_within_0.3_eV_of_the_valence_band_top_percent": {"Te 5p": 91, "Al 3p": 3, "Te 5s": 2, "Cd 4d": 1, "the rest": 3}, "shares_within_0.3_eV_of_the_conduction_band_bottom_percent": {"Te 5p": 25, "Al 3p": 12, "Te 5s": 7, "the rest": 56}, "shares_of_the_highest_filled_state_percent": {"Te 5p": 94, "Al 3p": 1, "Cd 4d": 1, "Te 5s": 1, "the rest": 3}, "shares_of_the_lowest_empty_state_percent": {"Te 5p": 21, "Te 5s": 15, "the rest": 64}}, "structure": {"cell": {"a": 6.193, "c": 11.782}, "sites": [["Cd", "2a", 0, 0, 0], ["Al", "2b", 0, 0, 0.5], ["Al", "2c", 0, 0.5, 0.25], ["Te", "8g", 0.2261, 0.2455, 0.6378]], "relaxed_in": "r²SCAN+rVV10", "starting_structure": "a calculated one from the Materials Project"}, "ground_state": {"method": "r²SCAN+rVV10", "program": "our DFT code", "energy_above_hull_meV_per_atom": 0, "magnetic_order": "none"}, "notes_on_the_results": {"notes": ["Part of Al 3p lies far down, among the s bands, which pull its lower mark down to −10.8 eV, and can pull its centre too, which comes out at −4.53 eV, so neither is given as a value.", "The rest of the states lies in shells that aren't named, such as most elements' outer s, or in no orbital, as between the atoms. At the conduction-band bottom it is so large that the named shells are a poor description. Most metals' empty p shells aren't projected on, so their neighbours' counts and shares take in part of that weight."]}, "run_times": {"this_property": ["Our DFT code, r²SCAN+rVV10 single point with density of states (7 atoms, 5×5×5 k-mesh, 10×10×10 k-mesh for the density of states): 20 s on 16 vCPUs (AMD EPYC)."]}}